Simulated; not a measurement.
{"material": "amorphous SiO₂/largely crystalline HfO₂ with an oxide layer of 75% Ta and 25% Al", "family": "dipole layers between amorphous silica and largely crystalline hafnia", "design": {"dopant": "Al", "codopant": "Ta", "share": 75}, "added_cations_1e14_per_cm2": {"Al": 1.81, "Ta": 5.44}, "method": "Learned potentials made this structure. NEP89 quenched the two films, and PET-MAD relaxed them, and then, with every mass set to 25 u, melted the middle of the stack at 5000 K, held it at 3200 K for 4.5 ps, cooled it to 1400 K in 9 ps and then to 100 K, and relaxed it. r²SCAN at 500 eV (PAW, Γ point, dipole correction) then relaxed it for up to 12 steps, towards 0.12 eV/Å. Atoms tagged 0 stayed where the potentials put them, and those tagged 2 moved as one body. The undoped stacks' and crystalline oxides' values were calculated beforehand in the DFT code, with the same PAW files. A threshold shift is the vacuum step of a blank, which is the same stack with a layer of HfO₂, less this stack's.", "check_against_measurements": "This method missed its check: for six elements, differences between mean shifts were 0.32 V off, where 0.25 was allowed and predicting no change gives 0.44. That supports a large change's direction, and not its size. The other quantities are unchecked. Measured with Al alone, in other stacks: +40 mV for each 10¹⁴/cm² (Suarez-Segovia et al., IEEE Electron Device Letters), and +0.12 V for 0.56 nm of its oxide (Zheng et al., IEEE Transactions on Electron Devices, 2022).", "limits": "There is no silicon channel, gate metal or fixed charge, and the layer was put at the interface by hand. The potentials have no explicit long-range electrostatics. PET-MAD's energies favour large dipoles more than r²SCAN's do, so it probably exaggerates differences between layers. The slab's free faces can set its gap. The melt's height is fixed by an assumed volume for each oxide, which the added thickness mostly repeats.", "note": "This is one small glass. Its step scatters from glass to glass by 0.6 to 1.2 V, depending on the layer, so only the mean of many is a prediction. A state's shares are as the DFT code divides it among the atoms, and another division would give other shares.", "zero_of_the_shifts": "The blank only adds HfO₂ to HfO₂, which should shift nothing, yet its vacuum step lies 0.26 ± 0.05 V from that of the stack with no layer, for an unknown cause. So the zero of these shifts is unsure by about that much, and those from the blank were mostly more negative than the measured ones.", "threshold_shift_of_all_cells_V": {"mean": 0.017, "standard_error": 0.079, "cells": 126, "mean_from_the_stack_with_no_layer": 0.278}, "r2SCAN": {"vacuum_step_hafnia_less_silica_eV": -1.584, "slab_gap_eV": 3.841, "highest_filled_state_shares": {"O": 0.94, "Si": 0.01, "Hf": 0.0, "Ta": 0.01, "Al": 0.04}, "lowest_empty_state_shares": {"O": 0.37, "Si": 0.0, "Hf": 0.19, "Ta": 0.43, "Al": 0.0}, "threshold_shift_V": 0.156, "largest_force_left_eV_per_angstrom": 0.078, "dopants": {"Al": {"effective_coordination_number": 3.91, "oxygen_bond_angstrom": 1.774, "share_of_its_oxygens_on_Si": 0.29, "share_of_its_oxygens_on_Hf": 0.14}, "Ta": {"effective_coordination_number": 4.96, "oxygen_bond_angstrom": 1.933, "share_of_its_oxygens_on_Si": 0.19, "share_of_its_oxygens_on_Hf": 0.54}}, "Si_O_Si_bridges": 44, "oxygens_on_one_Si": 8, "O_O_bonds": 0}, "structure_from_the_learned_potentials": {"cell_angstrom": [10.5, 10.5, 30.0], "elements": "O Si Si Si O O O Si O O O Si Si O Si O Si Si Si O Si O O Si O O O Si Si O O O O O Si O O Si O O Si O O O O Si O O Si O O O O Si O Si O O O Si Si O O Si O O O O O O O O O O O O O O O Hf O O O Hf O O O Hf O O Hf O Hf O O O O Hf O O O Hf O O Hf O O Hf Hf Hf O O O Hf O Hf O O O O O Hf Hf Hf Hf O O O Hf Hf O O Hf O O O Hf Hf Hf O Hf O O O Ta O O O O O O O O O Ta O O Al Ta O O Ta Ta Al O O O Ta O O", "tags": "00111100000110111001000110100110001110100111110011010100111110001101111012212111111212121221211121122221122121122121221212122111122212221121222111111111111111111111111111", "positions_angstrom": [[3.377, 3.662, 6.125], [4.443, 4.417, 7.109], [7.381, 6.832, 9.093], [6.24, 3.567, 12.038], [8.55, 6.486, 13.269], [3.594, 7.534, 13.046], [4.053, 10.207, 8.573], [3.452, 9.07, 7.571], [10.32, 10.194, 5.938], [0.429, 7.787, 7.222], [9.6, 4.135, 7.436], [3.17, 0.284, 12.682], [4.557, 0.303, 9.975], [0.727, 4.237, 5.481], [5.466, 4.619, 14.903], [5.167, 4.028, 10.914], [2.324, 8.13, 13.926], [1.226, 7.245, 8.57], [0.24, 4.218, 8.555], [4.495, 3.749, 15.812], [5.361, 7.169, 7.053], [0.87, 9.965, 8.393], [9.397, 2.346, 5.448], [9.465, 8.53, 10.077], [0.825, 1.458, 10.082], [4.699, 8.564, 6.666], [8.414, 1.769, 10.67], [9.644, 3.925, 5.849], [10.428, 0.563, 9.068], [2.861, 7.987, 15.481], [9.409, 10.148, 9.913], [4.219, 6.012, 6.986], [7.773, 5.666, 8.081], [6.551, 6.678, 6.061], [1.353, 2.395, 11.306], [6.25, 1.929, 12.078], [9.857, 3.919, 9.879], [0.819, 9.331, 6.893], [7.011, 4.442, 15.423], [2.749, 7.837, 8.408], [1.814, 3.294, 6.328], [8.46, 8.015, 8.917], [0.844, 7.59, 13.768], [2.21, 1.528, 12.347], [6.205, 7.339, 12.388], [5.114, 7.39, 13.573], [6.019, 4.172, 6.716], [0.948, 5.666, 8.666], [7.146, 0.884, 11.171], [6.201, 0.266, 10.011], [9.992, 1.498, 7.815], [2.307, 9.701, 13.471], [1.41, 1.772, 5.917], [3.902, 3.398, 10.099], [2.364, 9.515, 6.442], [7.235, 5.285, 6.571], [3.904, 10.164, 11.331], [2.382, 3.56, 10.727], [0.437, 7.854, 9.89], [9.127, 3.186, 11.133], [7.772, 7.055, 12.007], [4.112, 3.984, 8.633], [5.928, 7.349, 8.581], [10.37, 1.303, 6.234], [7.501, 6.256, 10.592], [10.468, 2.918, 12.045], [1.483, 3.366, 7.926], [7.26, 10.261, 12.353], [4.094, 1.821, 9.986], [7.84, 3.939, 11.814], [5.201, 6.205, 14.653], [8.346, 4.826, 5.455], [8.698, 1.523, 20.837], [3.426, 5.344, 22.735], [10.424, 0.093, 22.732], [5.118, 3.975, 20.64], [6.924, 7.872, 22.545], [3.587, 3.843, 18.603], [2.007, 5.893, 17.01], [3.35, 8.092, 20.422], [5.006, 8.76, 17.146], [1.724, 1.423, 20.78], [3.376, 6.556, 19.073], [10.425, 3.87, 24.121], [1.709, 9.257, 20.756], [8.674, 2.577, 24.492], [8.592, 5.826, 17.416], [1.675, 1.207, 23.014], [10.429, 1.438, 18.946], [5.174, 7.829, 24.5], [3.426, 3.869, 24.117], [6.882, 6.782, 19.092], [5.177, 1.206, 23.015], [10.46, 9.413, 18.896], [1.656, 6.738, 20.849], [2.779, 8.861, 18.472], [3.424, 2.618, 22.531], [6.865, 2.708, 20.416], [1.774, 1.082, 17.263], [1.679, 5.017, 24.551], [3.425, 0.091, 22.729], [8.675, 6.462, 23.032], [1.674, 2.576, 24.485], [6.941, 4.294, 19.006], [1.663, 5.342, 19.07], [8.675, 10.273, 24.548], [10.426, 5.346, 22.739], [6.776, 8.16, 20.521], [10.424, 9.126, 24.127], [1.701, 0.062, 19.082], [4.886, 6.095, 17.254], [5.175, 2.575, 24.487], [10.418, 2.622, 22.533], [3.559, 2.43, 17.042], [5.176, 5.016, 24.55], [10.466, 8.053, 20.408], [10.416, 7.873, 22.546], [8.672, 7.83, 24.507], [8.961, 4.094, 20.401], [6.924, 2.62, 22.532], [5.119, 6.755, 20.91], [8.674, 1.21, 23.017], [8.736, 0.234, 19.021], [5.177, 6.458, 23.028], [6.926, 3.869, 24.12], [8.449, 9.275, 20.393], [8.792, 3.084, 17.369], [10.366, 6.374, 19.144], [5.498, 10.46, 18.107], [3.425, 9.125, 24.124], [6.927, 5.345, 22.737], [1.676, 10.272, 24.545], [0.068, 2.838, 20.41], [5.174, 10.272, 24.546], [1.672, 7.83, 24.499], [8.677, 5.018, 24.552], [5.196, 5.419, 19.16], [3.562, 2.648, 20.405], [6.925, 9.124, 24.126], [1.773, 3.988, 20.596], [1.675, 6.459, 23.029], [6.926, 0.092, 22.732], [3.423, 7.87, 22.543], [8.634, 6.781, 20.896], [3.653, 7.511, 17.138], [5.607, 4.034, 13.402], [5.231, 1.522, 20.982], [5.565, 8.815, 14.311], [3.683, 1.159, 18.928], [7.518, 9.782, 17.651], [4.385, 0.798, 13.658], [10.043, 5.796, 15.32], [6.896, 1.299, 18.978], [7.271, 0.486, 15.14], [0.185, 2.232, 16.984], [1.884, 3.12, 16.092], [4.894, 1.049, 16.618], [9.706, 7.317, 14.343], [8.696, 4.47, 16.143], [10.193, 3.387, 15.393], [8.991, 8.623, 15.211], [1.316, 4.892, 15.495], [6.101, 0.012, 13.848], [8.43, 9.965, 16.08], [5.175, 9.225, 19.948], [9.606, 0.666, 16.692], [0.573, 3.73, 18.344], [8.464, 5.592, 19.29], [8.781, 8.256, 11.506], [2.27, 5.148, 14.08]]}, "structure_after_r2SCAN": {"cell_angstrom": [10.5, 10.5, 30.0], "elements": "O Si Si Si O O O Si O O O Si Si O Si O Si Si Si O Si O O Si O O O Si Si O O O O O Si O O Si O O Si O O O O Si O O Si O O O O Si O Si O O O Si Si O O Si O O O O O O O O O O O O O O O Hf O O O Hf O O O Hf O O Hf O Hf O O O O Hf O O O Hf O O Hf O O Hf Hf Hf O O O Hf O Hf O O O O O Hf Hf Hf Hf O O O Hf Hf O O Hf O O O Hf Hf Hf O Hf O O O Ta O O O O O O O O O Ta O O Al Ta O O Ta Ta Al O O O Ta O O", "tags": "00111100000110111001000110100110001110100111110011010100111110001101111012212111111212121221211121122221122121122121221212122111122212221121222111111111111111111111111111", "positions_angstrom": [[3.377, 3.662, 6.125], [4.443, 4.417, 7.109], [7.388, 6.832, 9.094], [6.301, 3.553, 12.063], [8.698, 6.494, 13.274], [3.73, 7.529, 13.101], [4.053, 10.207, 8.573], [3.452, 9.07, 7.571], [10.32, 10.194, 5.938], [0.429, 7.787, 7.222], [9.6, 4.135, 7.436], [3.28, 0.296, 12.706], [4.598, 0.304, 9.963], [0.727, 4.237, 5.481], [5.636, 4.661, 14.945], [5.2, 3.984, 10.954], [2.48, 8.144, 13.992], [1.226, 7.245, 8.57], [0.24, 4.218, 8.555], [4.657, 3.832, 15.88], [5.361, 7.169, 7.053], [0.87, 9.965, 8.393], [9.397, 2.346, 5.448], [9.476, 8.533, 10.058], [0.844, 1.443, 10.083], [4.699, 8.564, 6.666], [8.454, 1.792, 10.635], [9.644, 3.925, 5.849], [10.428, 0.563, 9.068], [3.041, 8.018, 15.541], [9.395, 10.151, 9.898], [4.219, 6.012, 6.986], [7.773, 5.666, 8.081], [6.551, 6.678, 6.061], [1.397, 2.365, 11.309], [6.343, 1.905, 12.117], [9.888, 3.926, 9.89], [0.819, 9.331, 6.893], [7.176, 4.466, 15.48], [2.749, 7.837, 8.408], [1.814, 3.294, 6.328], [8.46, 8.023, 8.908], [0.998, 7.605, 13.837], [2.264, 1.493, 12.344], [6.322, 7.304, 12.404], [5.26, 7.422, 13.602], [6.019, 4.172, 6.716], [0.948, 5.666, 8.666], [7.213, 0.878, 11.14], [6.242, 0.299, 9.982], [9.992, 1.498, 7.815], [2.452, 9.708, 13.527], [1.41, 1.772, 5.917], [3.932, 3.391, 10.104], [2.364, 9.515, 6.442], [7.235, 5.285, 6.571], [4.0, 10.171, 11.349], [2.418, 3.539, 10.741], [0.446, 7.864, 9.883], [9.178, 3.184, 11.138], [7.884, 7.033, 12.015], [4.112, 3.984, 8.633], [5.928, 7.349, 8.581], [10.37, 1.303, 6.234], [7.573, 6.251, 10.59], [10.512, 2.892, 12.05], [1.483, 3.366, 7.926], [7.359, 10.246, 12.302], [4.125, 1.817, 9.976], [7.895, 3.935, 11.829], [5.395, 6.251, 14.696], [8.346, 4.826, 5.455], [8.934, 1.604, 20.907], [3.663, 5.442, 22.818], [10.662, 0.191, 22.814], [5.337, 4.055, 20.708], [7.162, 7.969, 22.627], [3.797, 3.913, 18.678], [2.195, 5.946, 17.089], [3.583, 8.171, 20.502], [5.186, 8.858, 17.183], [1.942, 1.504, 20.85], [3.608, 6.624, 19.158], [10.663, 3.968, 24.203], [1.949, 9.344, 20.842], [8.911, 2.674, 24.574], [8.817, 5.843, 17.488], [1.912, 1.305, 23.097], [10.638, 1.496, 18.996], [5.412, 7.927, 24.583], [3.663, 3.967, 24.2], [7.121, 6.846, 19.167], [5.414, 1.304, 23.097], [10.691, 9.48, 18.976], [1.889, 6.825, 20.928], [2.978, 8.911, 18.553], [3.661, 2.716, 22.614], [7.095, 2.775, 20.494], [2.005, 1.153, 17.346], [1.916, 5.114, 24.634], [3.662, 0.189, 22.811], [8.912, 6.56, 23.114], [1.912, 2.674, 24.568], [7.175, 4.358, 19.096], [1.894, 5.41, 19.146], [8.913, 10.371, 24.631], [10.663, 5.444, 22.822], [7.006, 8.225, 20.598], [10.662, 9.224, 24.21], [1.915, 0.134, 19.163], [5.096, 6.183, 17.33], [5.413, 2.673, 24.569], [10.655, 2.72, 22.616], [3.758, 2.508, 17.12], [5.413, 5.113, 24.633], [10.702, 8.127, 20.488], [10.654, 7.971, 22.628], [8.91, 7.928, 24.589], [9.209, 4.177, 20.479], [7.161, 2.717, 22.615], [5.355, 6.837, 20.99], [8.912, 1.307, 23.1], [8.948, 0.293, 19.07], [5.415, 6.556, 23.111], [7.164, 3.966, 24.202], [8.66, 9.347, 20.439], [8.999, 3.122, 17.42], [10.597, 6.456, 19.228], [5.715, 10.546, 18.167], [3.663, 9.222, 24.206], [7.165, 5.442, 22.819], [1.914, 10.37, 24.628], [0.295, 2.901, 20.474], [5.412, 10.369, 24.629], [1.91, 7.928, 24.581], [8.914, 5.115, 24.635], [5.432, 5.496, 19.235], [3.788, 2.724, 20.48], [7.163, 9.222, 24.209], [1.996, 4.066, 20.674], [1.913, 6.557, 23.111], [7.164, 0.189, 22.814], [3.66, 7.967, 22.626], [8.864, 6.859, 20.979], [3.851, 7.592, 17.211], [5.742, 4.034, 13.456], [5.46, 1.604, 21.064], [5.712, 8.88, 14.261], [3.91, 1.224, 19.008], [7.737, 9.888, 17.666], [4.49, 0.835, 13.67], [10.203, 5.839, 15.364], [7.117, 1.358, 19.069], [7.445, 0.518, 15.104], [0.397, 2.286, 17.038], [2.073, 3.179, 16.158], [5.135, 1.164, 16.699], [9.845, 7.341, 14.365], [8.872, 4.506, 16.191], [10.399, 3.447, 15.449], [9.141, 8.661, 15.22], [1.489, 4.955, 15.566], [6.247, 0.089, 13.816], [8.623, 10.034, 16.077], [5.406, 9.284, 20.002], [9.838, 0.717, 16.683], [0.787, 3.79, 18.431], [8.703, 5.661, 19.367], [8.848, 8.253, 11.504], [2.439, 5.184, 14.149]]}, "run_times": ["melt and quench of 2 cells with the learned potential PET-MAD, 64 runs (170 atoms): 2,696 to 5,265 s each on 4 vCPUs (AMD EPYC, Intel Xeon).", "r²SCAN relaxation, 128 runs (170 atoms): 122 to 1,030 s each on 16 vCPUs (AMD EPYC, Intel Xeon).", "HSE06 single point, 4 runs (170 atoms): 577 to 1,175 s each on 16 vCPUs (Intel Xeon)."]}